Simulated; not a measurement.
{"series": "The Mo–Si system: Hall coefficients", "what_changes": "the structure, and the share of Si where the formulas differ", "about": "These values are gathered from the members' own records, and the series may have further members that aren't given here. A pair of members is compared in the methods that have both. The methods disagree on it if two put it in opposite orders, each by more than any stated margin, and it's otherwise too close to tell if one is within that margin. Signs are counted likewise. A percentage is null where the mean size is within the margin. Agreement between methods doesn't show that they're right.", "quantities": [{"quantity": "the mean weak-field Hall coefficient at 295 K, for equal mean free paths, in 1e-10 m³/C", "methods_and_checks": ["Plane-wave PAW DFT, on perfect crystals at zero pressure, some of which may really be disordered, or stable only at another pressure or temperature. The main method is r²SCAN. Every method takes the main one's 0 K lattice. The transport is semiclassical, and the scattering isn't calculated: all states are assumed to have equal paths. The mean is a third of the Hall tensor's trace, and is negative for electrons. Our Hall coefficients missed their lab check, which was fixed beforehand for equal paths. In 15 nonmagnetic compounds at room temperature, two of them silicides and none an aluminide, the main method's differed from the measured ones by a median 59%, with one sign wrong, and 5 of 14 elements' signs were wrong too. For equal times the compounds' differed by 57%, with no sign wrong. With the phonons' own scattering they differed by 39%, with no sign wrong, in the 14 that gave a value. Most of the measurements are of films or were read off figures, and three doubtful ones were left out. Other studies of three of our worst misses, which we looked for only afterwards, differ from those used by up to tenfold and lie nearer to ours, so these figures may overstate our errors up to twofold."], "members": [{"member": "Mo3Si (Pm-3n)", "note": "In HSE06 the program warned of a possible lower state, with a gap or unpaired spins, though true metals can get that warning too. None was searched for. The mean Hall coefficient's sign depends on the scattering: r²SCAN's for equal paths is the opposite of that for equal times and the phonons' own scattering in r²SCAN, and so may be wrong. In r²SCAN its bands' parts of the mean Hall coefficient for equal paths nearly cancel, so unequal scattering could change even its sign.", "r²SCAN": -0.604, "PBEsol": -0.479, "LAK": -0.648, "HSE06": -0.548, "r²SCAN with spin–orbit coupling": -0.495}, {"member": "Mo5Si3 (I4/mcm)", "note": "In HSE06 the program warned of a possible lower state, with a gap or unpaired spins, though true metals can get that warning too. None was searched for. In r²SCAN its bands' parts of the mean Hall coefficient for equal paths nearly cancel, so unequal scattering could change even its sign.", "r²SCAN": -1.51, "PBEsol": -2.01, "LAK": -0.959, "HSE06": -0.584, "r²SCAN with spin–orbit coupling": -1.49}, {"member": "MoSi2 (I4/mmm)", "note": "In r²SCAN its bands' parts of the mean Hall coefficient for equal paths nearly cancel, so unequal scattering could change even its sign.", "r²SCAN": 5.31, "PBEsol": 4.62, "LAK": 6.33, "HSE06": 8.03, "r²SCAN with spin–orbit coupling": 5.34}], "agreement": {"margin": 0.05, "all methods": {"on_each_member's_sign": {"agree": 3, "disagree": 0}, "on_each_pair's_order": {"agree": 2, "disagree": 0, "too_close_to_tell": 1}}, "PBEsol against r²SCAN": {"on_each_member's_sign": {"agree": 3, "disagree": 0}, "on_each_pair's_order": {"agree": 3, "disagree": 0}, "mean_difference": -0.355, "mean_absolute_difference_as_percent_of_the_mean_size": 17.7, "mean_absolute_difference_in_changes_between_members_as_percent_of_their_mean_size": 12.0}, "LAK against r²SCAN": {"on_each_member's_sign": {"agree": 3, "disagree": 0}, "on_each_pair's_order": {"agree": 3, "disagree": 0}, "mean_difference": 0.509, "mean_absolute_difference_as_percent_of_the_mean_size": 21.8, "mean_absolute_difference_in_changes_between_members_as_percent_of_their_mean_size": 15.6}, "HSE06 against r²SCAN": {"on_each_member's_sign": {"agree": 3, "disagree": 0}, "on_each_pair's_order": {"agree": 2, "disagree": 0, "too_close_to_tell": 1}, "mean_difference": 1.23, "mean_absolute_difference_as_percent_of_the_mean_size": 49.9, "mean_absolute_difference_in_changes_between_members_as_percent_of_their_mean_size": 39.1}, "r²SCAN with spin–orbit coupling against r²SCAN": {"on_each_member's_sign": {"agree": 3, "disagree": 0}, "on_each_pair's_order": {"agree": 3, "disagree": 0}, "mean_difference": 0.053, "mean_absolute_difference_as_percent_of_the_mean_size": 2.1, "mean_absolute_difference_in_changes_between_members_as_percent_of_their_mean_size": 1.3}}}, {"quantity": "the mean weak-field Hall coefficient at 295 K, for equal relaxation times, in 1e-10 m³/C", "methods_and_checks": ["Plane-wave PAW DFT, on perfect crystals at zero pressure, some of which may really be disordered, or stable only at another pressure or temperature. The main method is r²SCAN. Every method takes the main one's 0 K lattice. The transport is semiclassical, and the scattering isn't calculated: all states are assumed to have equal times. The mean is a third of the Hall tensor's trace, and is negative for electrons. Our Hall coefficients missed their lab check, which was fixed beforehand for equal paths. In 15 nonmagnetic compounds at room temperature, two of them silicides and none an aluminide, the main method's differed from the measured ones by a median 59%, with one sign wrong, and 5 of 14 elements' signs were wrong too. For equal times the compounds' differed by 57%, with no sign wrong. With the phonons' own scattering they differed by 39%, with no sign wrong, in the 14 that gave a value. Most of the measurements are of films or were read off figures, and three doubtful ones were left out. Other studies of three of our worst misses, which we looked for only afterwards, differ from those used by up to tenfold and lie nearer to ours, so these figures may overstate our errors up to twofold."], "members": [{"member": "Mo3Si (Pm-3n)", "note": "In HSE06 the program warned of a possible lower state, with a gap or unpaired spins, though true metals can get that warning too. None was searched for. The mean Hall coefficient's sign depends on the scattering: r²SCAN's for equal paths is the opposite of that for equal times and the phonons' own scattering in r²SCAN, and so may be wrong. In r²SCAN its bands' parts of the mean Hall coefficient for equal paths nearly cancel, so unequal scattering could change even its sign.", "r²SCAN": 0.163, "PBEsol": 0.171, "LAK": 0.146, "HSE06": 0.441, "r²SCAN with spin–orbit coupling": 0.297}, {"member": "Mo5Si3 (I4/mcm)", "note": "In HSE06 the program warned of a possible lower state, with a gap or unpaired spins, though true metals can get that warning too. None was searched for. In r²SCAN its bands' parts of the mean Hall coefficient for equal paths nearly cancel, so unequal scattering could change even its sign.", "r²SCAN": -0.093, "PBEsol": -0.355, "LAK": 0.201, "HSE06": 0.522, "r²SCAN with spin–orbit coupling": -0.107}, {"member": "MoSi2 (I4/mmm)", "note": "In r²SCAN its bands' parts of the mean Hall coefficient for equal paths nearly cancel, so unequal scattering could change even its sign.", "r²SCAN": 13.0, "PBEsol": 12.6, "LAK": 13.6, "HSE06": 17.6, "r²SCAN with spin–orbit coupling": 13.1}], "agreement": {"margin": 0.05, "all methods": {"on_each_member's_sign": {"agree": 2, "disagree": 1}, "on_each_pair's_order": {"agree": 2, "disagree": 1}}, "PBEsol against r²SCAN": {"on_each_member's_sign": {"agree": 3, "disagree": 0}, "on_each_pair's_order": {"agree": 3, "disagree": 0}, "mean_difference": -0.218, "mean_absolute_difference_as_percent_of_the_mean_size": 5.1, "mean_absolute_difference_in_changes_between_members_as_percent_of_their_mean_size": 3.1}, "LAK against r²SCAN": {"on_each_member's_sign": {"agree": 2, "disagree": 1}, "on_each_pair's_order": {"agree": 2, "disagree": 1}, "mean_difference": 0.292, "mean_absolute_difference_as_percent_of_the_mean_size": 6.9, "mean_absolute_difference_in_changes_between_members_as_percent_of_their_mean_size": 4.7}, "HSE06 against r²SCAN": {"on_each_member's_sign": {"agree": 2, "disagree": 1}, "on_each_pair's_order": {"agree": 2, "disagree": 1}, "mean_difference": 1.83, "mean_absolute_difference_as_percent_of_the_mean_size": 41.4, "mean_absolute_difference_in_changes_between_members_as_percent_of_their_mean_size": 33.0}, "r²SCAN with spin–orbit coupling against r²SCAN": {"on_each_member's_sign": {"agree": 3, "disagree": 0}, "on_each_pair's_order": {"agree": 3, "disagree": 0}, "mean_difference": 0.0733, "mean_absolute_difference_as_percent_of_the_mean_size": 1.9, "mean_absolute_difference_in_changes_between_members_as_percent_of_their_mean_size": 1.1}}}, {"quantity": "the mean weak-field Hall coefficient at 295 K, for the phonons' own scattering, in 1e-10 m³/C", "methods_and_checks": ["Plane-wave PAW DFT, on perfect crystals at zero pressure, some of which may really be disordered, or stable only at another pressure or temperature. The main method is r²SCAN. The linearised Boltzmann equation was solved at 295 K, at each functional's own 0 K lattice and without spin–orbit coupling, with harmonic phonons and their couplings from density-functional perturbation theory. It leaves out thermal expansion, anharmonicity, defects and all other scattering. The mean is a third of the Hall tensor's trace, and is negative for electrons. Our Hall coefficients missed their lab check, which was fixed beforehand for equal paths. In 15 nonmagnetic compounds at room temperature, two of them silicides and none an aluminide, the main method's differed from the measured ones by a median 59%, with one sign wrong, and 5 of 14 elements' signs were wrong too. For equal times the compounds' differed by 57%, with no sign wrong. With the phonons' own scattering they differed by 39%, with no sign wrong, in the 14 that gave a value. Most of the measurements are of films or were read off figures, and three doubtful ones were left out. Other studies of three of our worst misses, which we looked for only afterwards, differ from those used by up to tenfold and lie nearer to ours, so these figures may overstate our errors up to twofold."], "members": [{"member": "Mo3Si (Pm-3n)", "note": "In HSE06 the program warned of a possible lower state, with a gap or unpaired spins, though true metals can get that warning too. None was searched for.", "r²SCAN": 0.583}, {"member": "MoSi2 (I4/mmm)", "r²SCAN": 16.5, "PBEsol": 15.5, "RPBE": 16.0}]}, {"quantity": "the transverse magnetoresistance at 295 K, in 10 T and for a path of 10 nm, in %", "methods_and_checks": ["Plane-wave PAW DFT, on perfect crystals at zero pressure, some of which may really be disordered, or stable only at another pressure or temperature. The main method is r²SCAN. Every method takes the main one's 0 K lattice. The transport is semiclassical, and the scattering isn't calculated: all states are assumed to have equal paths. It's a mean over three axes at right angles, and has no lab check."], "members": [{"member": "Mo3Si (Pm-3n)", "note": "In HSE06 the program warned of a possible lower state, with a gap or unpaired spins, though true metals can get that warning too. None was searched for.", "r²SCAN": 1.8, "PBEsol": 1.6, "LAK": 1.9, "HSE06": 2.0, "r²SCAN with spin–orbit coupling": 1.6}, {"member": "Mo5Si3 (I4/mcm)", "note": "In HSE06 the program warned of a possible lower state, with a gap or unpaired spins, though true metals can get that warning too. None was searched for.", "r²SCAN": 2.3, "PBEsol": 2.4, "LAK": 2.1, "HSE06": 2.0, "r²SCAN with spin–orbit coupling": 2.0}, {"member": "MoSi2 (I4/mmm)", "r²SCAN": 0.47, "PBEsol": 0.46, "LAK": 0.51, "HSE06": 0.54, "r²SCAN with spin–orbit coupling": 0.48}], "agreement": {"margin": 0.01, "all methods": {"on_each_member's_sign": {"agree": 3, "disagree": 0}, "on_each_pair's_order": {"agree": 2, "disagree": 0, "too_close_to_tell": 1}}, "PBEsol against r²SCAN": {"on_each_member's_sign": {"agree": 3, "disagree": 0}, "on_each_pair's_order": {"agree": 3, "disagree": 0}, "mean_difference": -0.0367, "mean_absolute_difference_as_percent_of_the_mean_size": 6.8, "mean_absolute_difference_in_changes_between_members_as_percent_of_their_mean_size": 16.4}, "LAK against r²SCAN": {"on_each_member's_sign": {"agree": 3, "disagree": 0}, "on_each_pair's_order": {"agree": 3, "disagree": 0}, "mean_difference": -0.02, "mean_absolute_difference_as_percent_of_the_mean_size": 7.4, "mean_absolute_difference_in_changes_between_members_as_percent_of_their_mean_size": 16.4}, "HSE06 against r²SCAN": {"on_each_member's_sign": {"agree": 3, "disagree": 0}, "on_each_pair's_order": {"agree": 2, "disagree": 0, "too_close_to_tell": 1}, "mean_difference": -0.01, "mean_absolute_difference_as_percent_of_the_mean_size": 12.5, "mean_absolute_difference_in_changes_between_members_as_percent_of_their_mean_size": 27.3}, "r²SCAN with spin–orbit coupling against r²SCAN": {"on_each_member's_sign": {"agree": 3, "disagree": 0}, "on_each_pair's_order": {"agree": 3, "disagree": 0}, "mean_difference": -0.163, "mean_absolute_difference_as_percent_of_the_mean_size": 11.2, "mean_absolute_difference_in_changes_between_members_as_percent_of_their_mean_size": 16.9}}}]}